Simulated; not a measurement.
{"formula": "Ba2IrAl", "space_group": "R3m", "property": "Mössbauer parameters", "of": {"nucleus": "193Ir"}, "method": {"name": "r²SCAN+rVV10", "program": "our DFT code", "known_error": "In our tests its isomer shifts missed 7 measured ones by 0.12 mm/s on average, of a range of 2.5, but none was in an alloy."}, "notes": ["The parameters are for atoms at rest. They are calculated with harder PAW data than usual. Velocities are for the γ ray of 73 keV. The splitting has the sign of eQVzz, for the ground level's tabulated quadrupole moment Q of +751 mb (Stone, IAEA, INDC(NDS)-0833, 2021).", "The hyperfine field rests on the calculated magnetic order, leaves out its orbital and dipolar parts, which can be as large, and isn't given as a value. It has hardly been tested at this nucleus, and may be several times off.", "The isomer shift is against Ir metal, from the density at the nucleus by a straight line that is fitted to the measured shifts of 7 sites. So few sites make the known error itself unsure, and five of them are complex ions, which we calculated in salts of our own choice. We have compared this nucleus's splitting with measurement in only one oxide, where they agreed.", "Spin–orbit coupling is left out, which can move the gradients at and beside Ir. In our tests it moved some heavy elements' by next to nothing, and Bi's in Bi₂Se₃ by over half.", "The gradients are those of the magnetic state, whose order, uneven filling of the orbitals or slight distortion can give a site a gradient or an asymmetry that the structure's symmetry forbids.", "In our repeats, our DFT code's and VASP's largest splittings of this nucleus differed by over a quarter in 8 of 34 crystals."], "caution": "The crystal's structure or ground state is in some doubt; see the notes after the results.", "structure": {"cell": {"a": 4.341, "c": 26.598}, "sites": [["Ba", "3a", 0, 0, 0], ["Ba", "3a", 0, 0, 0.1706], ["Ir", "3a", 0, 0, 0.4182], ["Al", "3a", 0, 0, 0.752]], "relaxed_in": "r²SCAN+rVV10", "starting_structure": "a calculated one from the Alexandria database"}, "values": {"sites": {"Ir": {"isomer_shift_mm_per_s": 1.58, "contact_hyperfine_field_T": null}}}, "ground_state": {"method": "r²SCAN+rVV10", "program": "our DFT code", "energy_above_hull_meV_per_atom": 110, "magnetic_order": "ferromagnetic", "kind_of_order_is_decided_in_this_method": false}, "notes_on_the_results": {"notes": ["At Ir the calculation gives a contact hyperfine field of −5.4 T, counted as positive along the crystal's net spin moment.", "By Löwdin's projections, Ir's d orbitals hold 8.25 electrons, and dxy + dx²−y² − (dxz + dyz)/2 − dz² is −0.08, with z along the axis of Vzz. These counts move charge from anions to cations, so they compare only between sites with like neighbours, and to about 0.03 electron. A positive imbalance makes Vzz more positive, but uneven p orbitals, which aren't counted, often outweigh it.", "The remaining notes are on the crystal's structure and ground state.", "The crystal's relaxation began in space group Cm with 4 atoms in the primitive cell, and ended within 0.03 Å of the higher symmetry of space group R3m.", "The magnetic order is undecided, since a rougher run with opposed spins, which are slight within the atomic spheres, ended near or below parallel spins and wasn't followed up. DFT often gives a metal weak moments that the real one lacks, so this one's may not be real."]}, "run_times": {"this_property": ["Our DFT code, r²SCAN+rVV10 single point with electric field gradients, 2 runs (4 atoms, spin-polarised, 800 eV cutoff): 7.2 min (2,888 k-points) and 45 min (7,436 k-points) on 16 vCPUs (AMD EPYC).", "Our DFT code, r²SCAN+rVV10 single point, 2 runs (4 atoms, 1,575 k-points, spin-polarised): 1.9 to 2.4 min each on 16 vCPUs (AMD EPYC).", "Together these used 15 vCPU-hours."]}}